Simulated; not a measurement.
{"formula": "Y8NiIn3", "space_group": "P6_3mc", "property": "relaxed structure and formation energy", "method": {"name": "r²SCAN", "program": "dft", "known_error": "On alloys and other crystals with few anions or none in our tests, it missed measured formation enthalpies by 0.05 eV per atom and volumes by 1.5% on average. Its competing phases and elements may have used any of our builds. Put on one zero, their energies agreed within 0.13 meV per atom in nine of ten, but about one magnetic run in fifty ended in another state."}, "notes": ["A learned potential took the relaxation's first steps, and DFT finished it. No distortion of lower symmetry was looked for, except any that an order of spins or orbitals brings, so the crystal may be unstable against one.", "The hull is built from a list of measured and predicted phases of these elements, in the same method. Most of those were relaxed by a learned potential and then loosely by DFT, which in a few left the potential's cell as it was.", "In our tests the cohesive energies of 22 transition metals missed by 0.4 eV per atom on average, and a compound carries its elements' errors in proportion.", "The states at the Fermi level are averaged over about 0.1 eV.", "A label such as Y1 counts that element's sites, in the structure's order.", "The formation energy is relative to hcp Y (ferromagnetic in r²SCAN, unlike the real metal; the moments lower that metal by about 40 meV per Y atom), ferromagnetic fcc Ni and tetragonal In.", "Our list of phases has no other structure of this formula, so none was compared."], "structure": {"cell": {"a": 10.442, "c": 6.996}, "sites": [["Y", "2a", 0, 0, 0], ["Y", "2b", "1/3", "2/3", 0.0954], ["Y", "6c", 0.1762, 0.8238, 0.7742], ["Y", "6c", 0.4658, 0.5342, 0.4825], ["Ni", "2b", "1/3", "2/3", 0.7117], ["In", "6c", 0.1636, 0.8364, 0.2389]], "relaxed_in": "r²SCAN", "before_relaxation": {"source": "a guess, made by putting other elements into another crystal's structure, and relaxing or resizing it with learned potentials", "space_group": "P6_3mc", "cell": {"a": 10.399, "c": 7.065}, "sites": [["Y", "2a", 0, 0, 0], ["Y", "2b", "1/3", "2/3", 0.0958], ["Y", "6c", 0.1765, 0.8235, 0.7766], ["Y", "6c", 0.4653, 0.5347, 0.4828], ["Ni", "2b", "1/3", "2/3", 0.7107], ["In", "6c", 0.1641, 0.8359, 0.2386]]}}, "values": {"formation_energy_eV_per_atom": -0.46, "energy_above_hull_meV_per_atom": 0, "cohesive_energy_eV_per_atom": 4.19, "band_gap_eV": 0.0, "states_at_fermi_level_per_eV_per_atom": 0.54, "unenhanced_sommerfeld_coefficient_mJ_per_K2_per_mol_of_atoms": 1.27, "density_g_per_cm3": 5.6, "volume_Å3_per_atom": 27.53, "magnetic_order": "none", "dimensions_of_bonding": 3, "is_polar": true, "nearest_neighbours_Å": {"Y–Ni": 2.68, "Y–In": 3.09}, "neighbours": {"Y1": "6 In (3 at 3.40 and 3 at 3.48 Å) and 8 Y (2 at 3.50, 3 at 3.56 and 3 at 3.72 Å)", "Y2": "1 Ni at 2.68 Å, 3 In at 3.23 Å and 9 Y (6 at 3.62 and 3 at 3.72 Å)", "Y3": "1 Ni at 2.88 Å, 4 In (2 at 3.09, 1 at 3.26 and 1 at 3.75 Å) and 7 Y at 3.34 to 3.72 Å [distorted anticuboctahedron]", "Y4": "1 Ni at 2.88 Å, 4 In (2 at 3.27 and 2 at 3.83 Å) and 8 Y at 3.34 to 3.72 Å", "Ni": "7 Y (1 at 2.68 and 6 at 2.88 Å)", "In": "11 Y at 3.09 to 3.83 Å"}, "lowest_mixture_of_other_formulas": [{"formula": "Y2In", "space_group": "P6_3/mmc", "share_of_atoms": 0.7, "formation_energy_eV_per_atom": -0.495, "structure_is_from": "the Materials Project"}, {"formula": "Y12Ni5In", "space_group": "Immm", "share_of_atoms": 0.3, "formation_energy_eV_per_atom": -0.321, "structure_is_from": "Alexandria"}], "energy_above_that_mixture_meV_per_atom": -18}, "notes_on_the_results": {"notes": ["The relaxed crystal is itself among the listed phases, one built by analogy with a form of Y₈CoIn₃.", "No lower state came from starting with parallel or opposed spins."]}, "run_times": {"relaxation_and_ground_state": ["The learned potential PET-OMat, first guess at the structure, which DFT may not use (24 atoms): 10 s on 4 vCPUs (AMD EPYC).", "r²SCAN single point, 2 runs (24 atoms): 61 s (96 k-points, light settings) and 3.4 min (36 k-points, spin-polarised) on 4 vCPUs (Intel Xeon).", "r²SCAN single point, 7 runs: from 30 s (24 atoms, 175 k-points) to 6.5 min (48 atoms, 48 k-points, spin-polarised, light settings) on 16 vCPUs, summing to 17 min.", "r²SCAN relaxation (24 atoms, 96 k-points, 5 steps): 74 s on 16 vCPUs (Intel Xeon).", "r²SCAN single point with band energies (24 atoms, 96 k-points, bands at 68 k-points): 52 s on 16 vCPUs (AMD EPYC).", "Together these used 5.4 vCPU-hours."]}}